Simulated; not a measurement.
{"formula": "CaZn2(O2)(PO4)2", "space_group": "C2/c", "property": "magnetic ground state among collinear orders", "method": {"name": "r²SCAN", "program": "dft", "known_error": "On insulators without a U in our tests, it told rightly whether a magnet has a net moment or is an antiferromagnet in 124 of 135, missed measured ordered moments by 0.4 μB on average, and gave an order to 9 of 22 that really have none. Its competing phases and elements may have used one too. Put on one zero, their energies agreed within 0.13 meV per atom in nine of ten, but about one magnetic run in fifty ended in another state."}, "notes": ["The moments are spins alone, and a site's is that within a sphere whose radius is about 0.4 of its atom's shortest bond.", "A label such as O1 counts that element's sites, in the structure's order.", "Where the moments lie on non-metals, the gap in r²SCAN can be far narrower than a hybrid functional's."], "caution": "Some of these results are doubtful; see the notes after them.", "values": {"magnetic_order": "antiferromagnetic", "kind_of_order_is_decided_in_this_method": true, "net_moment_μB_per_formula_unit": 0.0, "site_moments_μB": {"O1": [0.56, -0.56]}, "list_of_orders": [{"order": "the ground state's order (spins opposed in all of the O1–O1 pairs at 3.11 Å, none at 6.58 Å and all at 8.38 Å)", "energy_meV_per_magnetic_atom": -1.9}, {"order": "spins opposed in all of the O1–O1 pairs at 3.11 Å, all at 6.58 Å and half at 8.38 Å", "energy_meV_per_magnetic_atom": -1.9}, {"order": "spins opposed in all of the O1–O1 pairs at 3.11 Å, none at 6.58 Å and none at 8.38 Å", "energy_meV_per_magnetic_atom": -1.9}, {"order": "spins opposed in half of the O1–O1 pairs at 3.11 Å, all at 6.58 Å and half at 8.38 Å", "energy_meV_per_magnetic_atom": -1.0}, {"order": "parallel spins", "energy_meV_per_magnetic_atom": 0}]}, "structure": {"cell": {"a": 17.415, "b": 7.445, "c": 6.649, "beta": 109.12}, "sites": [["Ca", "4e", 0, 0.1209, 0.25], ["Zn", "8f", 0.2132, 0.4906, 0.4694], ["P", "8f", 0.1489, 0.1777, 0.6705], ["O", "8f", 0.0221, 0.4388, 0.0417], ["O", "8f", 0.0737, 0.0585, 0.6099], ["O", "8f", 0.1447, 0.2833, 0.4662], ["O", "8f", 0.1519, 0.2983, 0.857], ["O", "8f", 0.2275, 0.0576, 0.7322]], "relaxed_in": "r²SCAN", "starting_structure": "a calculated one from the Alexandria database"}, "ground_state": {"method": "r²SCAN", "program": "dft", "energy_above_hull_meV_per_atom": 36}, "notes_on_the_results": {"notes": ["By their coarse meshes of k-points, the list's energies can be several meV off.", "Spins are parallel out to 1.20 Å, and opposed in all of the O1–O1 pairs at 3.11 Å and in all at 3.45 Å. The spins form alternating (001) layers, 3.1 Å apart.", "This is the lowest state found from eight collinear starts. The list's distances and energies, per magnetic atom, are from rougher runs with fewer k-points, on the structure relaxed from parallel spins. With the full k-points, and relaxed only where that promised a gain, this state lies 1.9 meV per magnetic atom below parallel spins. Relaxing this order promised next to no gain, so its structure is the one to which the parallel start relaxed. The list leaves out further states, from 0.0 up. The atoms that count as magnetic here are 1/5 of the O."]}}